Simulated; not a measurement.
{"formula": "NiMn3(PO4)4", "space_group": "Pm", "property": "magnetic ground state among collinear orders", "method": {"name": "r²SCAN+U (U = 2.4 eV on Ni and 1.7 eV on Mn)", "program": "dft", "known_error": "On oxides and halides with a U in our tests, it told rightly whether a magnet has a net moment or is an antiferromagnet in 158 of 184, missed measured ordered moments by 0.3 μB on average, and gave an order to 10 of 11 that really have none. Its competing phases and elements may have used any of our builds. Put on one zero, their energies agreed within 0.13 meV per atom in nine of ten, but about one magnetic run in fifty ended in another state."}, "notes": ["The moments are spins alone, and a site's is that within a sphere whose radius is about 0.4 of its atom's shortest bond.", "A label such as Mn1 counts that element's sites, in the structure's order.", "The polarisation is averaged over about 0.1 eV."], "caution": "Some of these results are doubtful; see the notes after them.", "values": {"magnetic_order": "ferromagnetic", "kind_of_order_is_decided_in_this_method": false, "net_moment_μB_per_formula_unit": 13.0, "magnetisation_T": 0.57, "site_moments_μB": {"Ni": 1.64, "Mn1": 3.27, "Mn2": 3.05, "Mn3": 3.3}, "spin_polarisation_at_fermi_level_percent": 100, "whole_band_gap_of_the_insulating_spin_eV": 3.46, "list_of_orders": [{"order": "parallel spins", "energy_meV_per_magnetic_atom": 0}, {"order": "spins opposed in none of the Mn1–Mn3 pairs at 3.77 Å, none of the Mn2–Ni pairs at 3.77 Å, all of the Mn1–Ni pairs at 5.03 Å and none of the Mn2–Mn3 pairs at 5.08 Å", "energy_meV_per_magnetic_atom": 1.3}, {"order": "spins opposed in none of the Mn1–Mn3 pairs at 3.77 Å, none of the Mn2–Ni pairs at 3.77 Å, none of the Mn1–Ni pairs at 5.03 Å and all of the Mn2–Mn3 pairs at 5.08 Å", "energy_meV_per_magnetic_atom": 4.4}, {"order": "spins opposed in all of the Mn1–Mn3 pairs at 3.77 Å, half of the Mn2–Ni pairs at 3.77 Å, none of the Mn1–Ni pairs at 5.03 Å and all of the Mn2–Mn3 pairs at 5.08 Å", "energy_meV_per_magnetic_atom": 18.2}, {"order": "Mn opposed to Ni (spins opposed in none of the Mn1–Mn3 pairs at 3.77 Å, all of the Mn2–Ni pairs at 3.77 Å, all of the Mn1–Ni pairs at 5.03 Å and none of the Mn2–Mn3 pairs at 5.08 Å)", "energy_meV_per_magnetic_atom": 23}]}, "structure": {"cell": {"a": 4.743, "b": 5.794, "c": 9.65, "beta": 89.99}, "sites": [["Ni", "1a", 0.0228, 0, 0.0005], ["Mn", "1a", 0.3917, 0, 0.5123], ["Mn", "1b", 0.5234, 0.5, 0.9542], ["Mn", "1b", 0.8843, 0.5, 0.4501], ["P", "1a", 0.5621, 0, 0.8197], ["P", "1a", 0.8543, 0, 0.3222], ["P", "1b", 0.0774, 0.5, 0.1349], ["P", "1b", 0.354, 0.5, 0.6393], ["O", "1a", 0.171, 0, 0.3519], ["O", "1a", 0.2478, 0, 0.8341], ["O", "1a", 0.6374, 0, 0.6647], ["O", "1a", 0.7998, 0, 0.1697], ["O", "1b", 0.1192, 0.5, 0.2918], ["O", "1b", 0.2981, 0.5, 0.7951], ["O", "1b", 0.6715, 0.5, 0.6139], ["O", "1b", 0.7603, 0.5, 0.1085], ["O", "2c", 0.2356, 0.2967, 0.0634], ["O", "2c", 0.2044, 0.2944, 0.5671], ["O", "2c", 0.7114, 0.209, 0.8937], ["O", "2c", 0.7032, 0.2054, 0.3978]], "relaxed_in": "r²SCAN+U (U = 2.4 eV on Ni and 1.7 eV on Mn)", "starting_structure": "a calculated one from the Materials Project"}, "ground_state": {"method": "r²SCAN+U", "program": "dft", "energy_above_hull_meV_per_atom": 40}, "notes_on_the_results": {"notes": ["By their coarse meshes of k-points, the list's energies can be several meV off.", "The magnetic order is undecided, since the lowest states are too close to rank with confidence. The values are for one of them.", "This is the lowest state found from 36 collinear starts. The list's distances and energies, per Ni or Mn atom, are from rougher runs with fewer k-points, on the structure relaxed from parallel spins. The list leaves out further states, from +5.6 up.", "The electrons with a U may settle in several states, and this is the lowest that a search found in this cell.", "It is a half-metal, with its gap in the minority spin.", "The crystal comes out as a metal with its U, which suits insulators: a U favours moments, and an order of charges or orbitals that would open a gap can be missed."]}}